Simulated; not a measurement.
{"formula": "SrCa2MgNi", "space_group": "P4/mmm", "property": "Bader charges", "method": {"name": "r²SCAN, with Bader's analysis of the density", "program": "our DFT code", "known_error": "In our tests on over 100 crystals, our DFT code's and VASP's mean charges of an element differed by 0.01 e in the median, and by about 0.3 e at most, in perchlorates, where our DFT code's match a calculation with all the electrons."}, "notes": ["A Bader charge is not an oxidation state: in a salt it's usually smaller, and in an alloy it also counts how the atoms share the space.", "Our own script averages the atoms' charges, and gives any maximum of the density on a bond between two like atoms of a non-metal or metalloid to those atoms.", "Electrons between the atoms, as in an electride, count as an atom's unless the density has a maximum there.", "The remaining notes are on the crystal's structure and ground state.", "r²SCAN can give a metal moments that are too large, or that the real one lacks, and can choose the wrong order."], "values": {"mean_charges_e": {"Sr": 0.95, "Ca": 1.09, "Mg": 0.68, "Ni": -3.48}, "mean_basin_volumes_Å3": {"Sr": 30.5, "Ca": 19.7, "Mg": 22.1, "Ni": 60.4}, "electrons_outside_the_atoms_per_formula_unit": 0.33}, "structure": {"cell": {"a": 5.467, "c": 5.29}, "sites": [["Sr", "1a", 0, 0, 0], ["Ca", "2e", 0, 0.5, 0.5], ["Mg", "1c", 0.5, 0.5, 0], ["Ni", "1d", 0.5, 0.5, 0.5]], "relaxed_in": "r²SCAN", "starting_structure": "a calculated one from the Alexandria database"}, "ground_state": {"method": "r²SCAN", "program": "our DFT code", "energy_above_hull_meV_per_atom": 97, "magnetic_order": "ferromagnetic"}, "notes_on_the_results": {"notes": ["The density has maxima away from the nuclei, whose 0.33 electrons per formula unit belong to no atom.", "The basins leave out 4% of the cell, where the density is under 0.001 electrons per bohr³ or belongs to no atom."]}, "run_times": {"this_property": ["Our DFT code, r²SCAN single point with Bader charges, 2 runs (5 atoms, 588 k-points, spin-polarised): 90 s to 2.3 min each on 4 vCPUs (Intel Xeon)."]}}